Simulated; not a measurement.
{"formula": "CsMnSb", "space_group": "P4/nmm", "property": "infrared spectrum", "method": {"name": "r²SCAN+rVV10, from the harmonic vibrations at Γ and the Born charges, with those charges from Berry phases, and with the electronic permittivity in PBEsol+U (U = 3.9 eV on Mn)", "program": "dft", "known_error": "In our tests of r²SCAN on 200 measured infrared and Raman lines of 41 crystals, half of the frequencies were within 1.6% and nine in ten within 7%, soft ones worst, but no intensity was compared with a measurement; none of those tests was on a magnet."}, "notes": ["By symmetry, the optical modes are 2A1g + B1g + 3Eg, seen in Raman spectra alone; and 2A2u + 2Eu, seen in infrared spectra alone.", "Only a few kinds of bond are examined in naming a mode's motion, so it may also stretch others.", "The lines are at their harmonic, transverse frequencies. Stability away from Γ wasn't calculated. Intensities are areas, averaged over directions and for a mole of the formula as it's written. A relative one has the largest as 100, and is null where symmetry forbids the line. Brackets give the direction of the field that is absorbed. Only the main shares of the kinetic energy are given.", "The values leave out spin–orbit coupling.", "The remaining notes are on the crystal's structure and ground state.", "Without a U, the gap in r²SCAN+rVV10 of a compound with moments on an open d shell can be several times too narrow.", "With spin–orbit coupling a gap in r²SCAN+rVV10 is usually too narrow, so it needn't be nearer the real one than the gap without.", "r²SCAN+rVV10 can choose the wrong magnetic order, or give one to a crystal that really has none."], "caution": "Some of these results are doubtful; see the notes after them.", "values": {"infrared_active_lines": 4, "strongest_line_cm-1": 168, "its_intensity_km_per_mol": 244, "total_intensity_km_per_mol": 303, "highest_polar_longitudinal_frequency_cm-1": 192, "lines": [{"frequency_cm-1": 54, "symmetry": "Eg", "relative_intensity": null, "raman_active": true, "kinetic_energy": "Cs 74%, Sb 21%"}, {"frequency_cm-1": 69, "symmetry": "A1g", "relative_intensity": null, "raman_active": true, "kinetic_energy": "Cs 95%"}, {"frequency_cm-1": 75, "symmetry": "Eu (⊥ c)", "relative_intensity": 9, "raman_active": false, "kinetic_energy": "Cs 57%, Sb 26%, Mn 17%"}, {"frequency_cm-1": 76, "symmetry": "A2u (∥ c)", "relative_intensity": 11, "raman_active": false, "kinetic_energy": "Cs 57%, Sb 34%"}, {"frequency_cm-1": 82, "symmetry": "Eg", "relative_intensity": null, "raman_active": true, "kinetic_energy": "Sb 46%, Mn 29%, Cs 25%"}, {"frequency_cm-1": 119, "symmetry": "A1g", "relative_intensity": null, "raman_active": true, "kinetic_energy": "Sb 95%"}, {"frequency_cm-1": 145, "symmetry": "B1g", "relative_intensity": null, "raman_active": true, "kinetic_energy": "Mn 100%", "motion": "stretches Mn–Sb"}, {"frequency_cm-1": 165, "symmetry": "Eg", "relative_intensity": null, "raman_active": true, "kinetic_energy": "Mn 66%, Sb 33%", "motion": "stretches Mn–Sb"}, {"frequency_cm-1": 168, "symmetry": "Eu (⊥ c)", "relative_intensity": 100, "raman_active": false, "kinetic_energy": "Mn 65%, Sb 35%", "motion": "stretches Mn–Sb"}, {"frequency_cm-1": 190, "symmetry": "A2u (∥ c)", "relative_intensity": 4, "raman_active": false, "kinetic_energy": "Mn 73%, Sb 26%", "motion": "stretches Mn–Sb"}]}, "structure": {"origin_choice": 2, "cell": {"a": 4.726, "c": 8.914}, "sites": [["Cs", "2c", 0.25, 0.25, 0.358], ["Mn", "2a", 0.75, 0.25, 0], ["Sb", "2c", 0.25, 0.25, 0.8306]], "relaxed_in": "r²SCAN+rVV10", "starting_structure": "a calculated one from the Materials Project"}, "ground_state": {"method": "r²SCAN+rVV10", "program": "dft", "energy_above_hull_meV_per_atom": 0, "magnetic_order": "antiferromagnetic"}, "notes_on_the_results": {"notes": ["HSE06 gave no electronic permittivity. The response to a field didn't converge with the k-points of our usual mesh, and no finer one was run. So PBEsol stood in for HSE06, with a U of 3.9 eV on Mn. In our tests PBEsol+U's value was 8 to 34% above HSE06's in seven magnets, and 81% in one with a narrow gap, so it doesn't compare well with another crystal's in HSE06.", "The Born charges, as means over directions and each element's atoms, are 1.20 for Cs, 1.29 for Mn and −2.49 for Sb. A line's dipole needn't follow from the mean Born charges, since their principal values run from 0.30 to 1.78 for Mn and from −2.91 to −1.64 for Sb."]}, "run_times": {"this_property": ["r²SCAN+rVV10 finite-difference Γ-point phonons with their ground state (12 atoms, 64 k-points, spin-polarised): 2.0 min on 16 vCPUs (Intel Xeon).", "r²SCAN+rVV10 single point with Berry-phase polarisation, 9 runs (12 atoms, 192 k-points, spin-polarised): 18 s to 1.7 min each on 16 vCPUs (Intel Xeon), summing to 8.4 min.", "HSE06 single point (12 atoms, 32 k-points, spin-polarised): 1.7 min on 16 vCPUs (Intel Xeon).", "HSE06 DFPT permittivity and Born charges with their ground state (12 atoms, 32 k-points, spin-polarised): 24 min on 32 vCPUs (Intel Xeon).", "PBEsol+U single point, 2 runs (12 atoms, spin-polarised): 14 s (32 k-points) and 23 s (128 k-points) on 4 vCPUs (Intel Xeon).", "PBEsol+U single point with band energies (12 atoms, 128 k-points, bands at 44 k-points, spin-polarised): 34 s on 16 vCPUs (Intel Xeon).", "PBEsol+U single point with band energies, 3 runs (12 atoms, 128 k-points, spin-polarised): from 25 s (bands at 4 k-points) to 28 s (bands at 3 k-points) on 4 vCPUs (Intel Xeon), summing to 80 s.", "PBEsol+U DFPT permittivity and Born charges with their ground state (12 atoms, 64 k-points, 300-point k-mesh for the density and further k-points of its own for the field's response, spin-polarised): 76 s on 32 vCPUs (Intel Xeon).", "Together these used 17 vCPU-hours."]}}